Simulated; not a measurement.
{"material": "Cu(111) on Sr-ended SrSnO₃(010) (orthorhombic perovskite structure)", "family": "metal films on oxides and halides", "design": {"metal": "Cu(111)", "substrate": "SrSnO3(010):Sr"}, "interface": "Cu(111) on Sr-ended SrSnO₃(010) (orthorhombic perovskite structure)", "metal_structure": "fcc", "model": "A clean film on a clean face, at 0 K. It is strained to a common cell with at least six of its atoms to a layer, and never to a smaller one or a multiple of that, even where the two lattices match, so it usually meets the face at many different sites. The work of adhesion is the work to part them, or twice the metal's surface energy if that is less. The contact angle follows from it by the Young–Dupré equation.", "method": "r²SCAN+rVV10 with PAW at 450 eV, in the DFT code. The learned potential PET-MAD searched for the face's reconstruction and the film's placing, and DFT relaxed the lowest that it found, with the ceramic's lower half held and the film's outer layers rigid. There is no dipole correction. Each material's crystal and surface energy, and an insulator's band edges, were calculated once beforehand, and aren't among this design's timed runs.", "check_against_measurements": {"summary": "The work of adhesion was compared with published wetting, mostly read at second hand (Harding 1970, Ogino 1973, Li 1992, Gladkikh 2015, and others). Nearly all is of liquid drops, whose works were divided by 0.78, the median ratio of the liquids' measured tensions to the calculated surface energies. On 46 pairs, changes were 0.73 J/m² off, against 0.84 for predicting none, but changes of substrate alone were no better than predicting none, and Fe, Co and Ni on silica came out about 1 J/m² too low. So the least change is supported only for a change of metal. A single contact angle, fitted to all pairs, does better, at 0.60. Pairs that reacted in the laboratory were left out, though some are allowed here, such as Ti on MgO. The angle was not scored, and the height and the barrier are unchecked. Three pairs that were found later, on Y₂O₃ and BaTiO₃, were missed by 0.4 to 0.6 J/m², and leave those figures nearly as they are. Only 16 of the listed crystals were compared, so the rest are unchecked, as are films of Sb, Bi and compounds.", "properties": {"work of adhesion": {"bar": "missed, with an error in a change of 0.73 J/m² where at most 0.45 was allowed, and 73% of signs right where 80% were needed", "least_change_taken_as_resolved": "0.8 J/m²"}}, "failed": {"a work of adhesion's change between two substrates": "an error in a change of 0.68 J/m², against a bar of 0.45 and 0.60 for predicting no change"}}, "warnings": ["This face's ending names its highest atoms, or an ionic crystal's highest cation, which needn't make up its whole outer plane.", "A barrier below about 1 eV may be no barrier at all, since r²SCAN's Fermi level stops near its own conduction edge, which lies up to 0.8 eV below HSE06's."], "work_of_adhesion_J_per_m2": 0.82, "work_to_part_J_per_m2": 0.82, "work_to_part_before_sides_relax_J_per_m2": 1.16, "work_to_part_by_PET_MAD_J_per_m2": 0.59, "given_back_as_sides_relax_J_per_m2": {"film": 0.28, "ceramic": 0.06}, "contact_angle_degrees": 124, "metal_surface_energy_J_per_m2": 1.85, "ceramic_surface_energy_mean_of_both_faces_J_per_m2": 1.5, "first_layer_above_highest_ceramic_atom_angstrom": 2.42, "first_layer_to_nearest_ceramic_atom": {"Cu–Sr": {"least_angstrom": 2.89, "mean_angstrom": 3.18, "film_atoms": 23, "film_atoms_near_the_least": 13, "near_means_within_angstrom": 0.35}, "Cu–O": {"least_angstrom": 2.09, "mean_angstrom": 2.98, "film_atoms": 23, "film_atoms_near_the_least": 6, "near_means_within_angstrom": 0.35}, "Cu–Sn": {"least_angstrom": 4.11, "mean_angstrom": 4.8, "film_atoms": 23, "film_atoms_near_the_least": 6, "near_means_within_angstrom": 0.35}}, "in_the_top_angstrom_of_a_cell_of_the_bare_face": "2 O and 2 Sr", "area_angstrom2": 130.3, "film_principal_strains": [0.0624, -0.0285], "angle_as_laid_between_film_shortest_in_plane_bond_and_face_shortest_repeat_degrees": 11.3, "k_mesh": [2, 2, 1], "electron_barrier_with_HSE06_edges_eV": 0.61, "ceramic_HSE06_gap_on_its_mesh_eV": 3.64, "barrier_range_over_the_middle_atoms_eV": 0.41, "barrier_definition": "The bulk's HSE06 conduction edge, lined up on the electrostatic potential at the slab's middle atoms, less the slab's r²SCAN+rVV10 Fermi level. The range is the span of those atoms' line-ups. That span is between single sites of a thin, relaxed slab, and isn't the mean's error. In 173 test designs the innermost atoms alone moved the mean by at most about 0.25 eV.", "bulk_HSE06_and_r2SCAN_edges_seconds_on_16_CPUs": 79, "crystals": ["SrSnO₃ is indexed in Pnma, with a = 5.713 Å, b = 8.066 Å, c = 5.703 Å, as DFT relaxed it. It started from the Crystallography Open Database's entry 9014162, which PET-MAD relaxed first."], "structure_relaxed_by_PET_MAD": {"cell_angstrom": [[11.406, 0.0, 0.0], [0.0, 11.426, 0.0], [0.0, 0.0, 34.072]], "elements": ["Sr", "Sr", "Sr", "Sr", "Sr", "Sr", "Sr", "Sr", "O", "O", "O", "O", "O", "O", "O", "O", "O", "O", "O", "O", "O", "O", "O", "O", "Sn", "Sn", "Sn", "Sn", "Sn", "Sn", "Sn", "Sn", "O", "O", "O", "O", "O", "O", "O", "O", "Sr", "Sr", "Sr", "Sr", "Sr", "Sr", "Sr", "Sr", "O", "O", "O", "O", "O", "O", "O", "O", "O", "O", "O", "O", "O", "O", "O", "O", "Sn", "Sn", "Sn", "Sn", "Sn", "Sn", "Sn", "Sn", "O", "O", "O", "O", "O", "O", "O", "O", "Sr", "Sr", "Sr", "Sr", "Sr", "Sr", "Sr", "Sr", "O", "O", "O", "O", "O", "O", "O", "O", "O", "O", "O", "O", "O", "O", "O", "O", "Sn", "Sn", "Sn", "Sn", "Sn", "Sn", "Sn", "Sn", "O", "O", "O", "O", "O", "O", "O", "O", "Sr", "Sr", "Sr", "Sr", "Sr", "Sr", "Sr", "Sr", "O", "O", "O", "O", "O", "O", "O", "O", "O", "O", "O", "O", "O", "O", "O", "O", "Sn", "Sn", "Sn", "Sn", "Sn", "Sn", "Sn", "Sn", "O", "O", "O", "O", "O", "O", "O", "O", "Cu", "Cu", "Cu", "Cu", "Cu", "Cu", "Cu", "Cu", "Cu", "Cu", "Cu", "Cu", "Cu", "Cu", "Cu", "Cu", "Cu", "Cu", "Cu", "Cu", "Cu", "Cu", "Cu", "Cu", "Cu", "Cu", "Cu", "Cu", "Cu", "Cu", "Cu", "Cu", "Cu", "Cu", "Cu", "Cu", "Cu", "Cu", "Cu", "Cu", "Cu", "Cu", "Cu", "Cu", "Cu", "Cu", "Cu", "Cu", "Cu", "Cu", "Cu", "Cu", "Cu", "Cu", "Cu", "Cu", "Cu", "Cu", "Cu", "Cu", "Cu", "Cu", "Cu", "Cu", "Cu", "Cu", "Cu", "Cu", "Cu", "Cu", "Cu", "Cu", "Cu", "Cu", "Cu", "Cu", "Cu", "Cu", "Cu", "Cu", "Cu", "Cu", "Cu", "Cu", "Cu", "Cu", "Cu", "Cu", "Cu", "Cu", "Cu", "Cu"], "positions_angstrom": [[2.955, 11.351, 19.746], [2.853, 5.642, 19.665], [8.565, 11.3, 19.702], [8.627, 5.545, 19.696], [11.346, 8.382, 19.666], [11.288, 2.829, 19.678], [5.631, 8.402, 19.752], [5.721, 2.754, 19.71], [3.044, 8.577, 20.002], [3.183, 3.045, 19.984], [8.874, 8.536, 19.978], [8.768, 2.947, 19.866], [5.399, 5.66, 19.979], [5.545, 0.101, 19.998], [11.136, 5.765, 19.859], [11.02, 0.229, 19.994], [1.573, 7.008, 18.04], [1.61, 1.282, 18.196], [7.278, 6.961, 18.168], [7.333, 1.224, 18.05], [1.253, 9.884, 18.205], [1.257, 4.125, 18.071], [6.946, 9.796, 18.179], [6.92, 4.098, 18.027], [2.819, 8.598, 17.901], [2.848, 2.875, 17.9], [8.536, 8.551, 17.888], [8.541, 2.856, 17.831], [0.002, 11.464, 17.914], [-0.008, 5.715, 17.829], [5.735, 11.42, 17.892], [5.697, 5.703, 17.884], [4.091, 10.201, 17.757], [4.069, 4.496, 17.593], [9.791, 10.188, 17.708], [9.782, 4.476, 17.573], [4.447, 7.341, 17.73], [4.472, 1.616, 17.724], [10.148, 7.337, 17.581], [10.184, 1.638, 17.584], [2.869, 5.883, 15.796], [2.883, 0.137, 15.824], [8.558, 5.86, 15.785], [8.572, 0.14, 15.81], [5.666, 8.691, 15.817], [5.662, 3.017, 15.815], [11.391, 8.724, 15.801], [11.405, 3.002, 15.786], [2.532, 8.568, 15.867], [2.522, 2.739, 15.862], [8.175, 8.517, 15.861], [8.177, 2.77, 15.822], [0.366, 11.344, 15.876], [0.366, 5.645, 15.823], [6.023, 11.313, 15.864], [6.03, 5.715, 15.85], [4.452, 7.328, 14.104], [4.475, 1.611, 14.11], [10.16, 7.323, 14.113], [10.169, 1.606, 14.107], [4.082, 10.19, 14.096], [4.087, 4.467, 14.115], [9.796, 10.175, 14.121], [9.79, 4.465, 14.098], [-0.004, -0.002, 13.813], [-0.009, 5.71, 13.797], [5.698, -0.007, 13.805], [5.692, 5.715, 13.802], [2.854, 8.578, 13.8], [2.861, 2.848, 13.808], [8.556, 8.568, 13.807], [8.557, 2.849, 13.799], [1.22, 9.797, 13.56], [1.233, 4.084, 13.561], [6.928, 9.795, 13.559], [6.926, 4.089, 13.569], [1.62, 6.952, 13.569], [1.626, 1.225, 13.564], [7.322, 6.945, 13.553], [7.329, 1.217, 13.558], [2.82, 11.273, 11.784], [2.82, 5.56, 11.784], [8.524, 11.273, 11.784], [8.524, 5.56, 11.784], [0.031, 8.416, 11.784], [0.031, 2.703, 11.784], [5.734, 8.416, 11.784], [5.734, 2.703, 11.784], [3.236, 8.644, 11.784], [3.236, 2.931, 11.784], [8.939, 8.644, 11.784], [8.939, 2.931, 11.784], [5.319, 5.788, 11.784], [5.319, 0.074, 11.784], [11.022, 5.788, 11.784], [11.022, 0.074, 11.784], [1.616, 6.95, 10.038], [1.616, 1.237, 10.038], [7.319, 6.95, 10.038], [7.319, 1.237, 10.038], [1.234, 9.806, 10.038], [1.234, 4.093, 10.038], [6.938, 9.806, 10.038], [6.938, 4.093, 10.038], [2.856, 8.566, 9.778], [2.856, 2.852, 9.778], [8.559, 8.566, 9.778], [8.559, 2.852, 9.778], [11.401, 11.423, 9.778], [11.401, 5.71, 9.778], [5.698, 11.423, 9.778], [5.698, 5.71, 9.778], [4.09, 10.181, 9.465], [4.09, 4.468, 9.465], [9.793, 10.181, 9.465], [9.793, 4.468, 9.465], [4.463, 7.324, 9.466], [4.463, 1.611, 9.466], [10.166, 7.324, 9.466], [10.166, 1.611, 9.466], [2.893, 5.846, 7.699], [2.893, 0.133, 7.699], [8.596, 5.846, 7.699], [8.596, 0.133, 7.699], [5.661, 8.704, 7.7], [5.661, 2.99, 7.7], [11.364, 8.704, 7.7], [11.364, 2.99, 7.7], [2.49, 8.514, 7.757], [2.49, 2.801, 7.757], [8.194, 8.514, 7.757], [8.194, 2.801, 7.757], [0.36, 11.372, 7.757], [0.36, 5.659, 7.757], [6.064, 11.372, 7.757], [6.064, 5.659, 7.757], [4.404, 7.27, 5.961], [4.404, 1.556, 5.961], [10.107, 7.27, 5.961], [10.107, 1.556, 5.961], [4.151, 10.126, 5.962], [4.151, 4.413, 5.962], [9.854, 10.126, 5.962], [9.854, 4.413, 5.962], [0.051, 0.02, 5.772], [0.051, 5.733, 5.772], [5.754, 0.02, 5.772], [5.754, 5.733, 5.772], [2.801, 8.59, 5.772], [2.801, 2.876, 5.772], [8.504, 8.59, 5.772], [8.504, 2.876, 5.772], [1.2, 9.793, 5.502], [1.2, 4.08, 5.502], [6.904, 9.793, 5.502], [6.904, 4.08, 5.502], [1.652, 6.936, 5.5], [1.652, 1.223, 5.5], [7.355, 6.936, 5.5], [7.355, 1.223, 5.5], [4.775, 7.522, 22.596], [6.705, 9.139, 22.584], [6.073, 11.554, 21.963], [5.741, 14.04, 22.623], [5.306, 5.145, 21.981], [9.039, 8.203, 21.966], [8.75, 10.601, 22.616], [8.107, 13.027, 22.454], [7.734, 15.516, 22.493], [7.236, 6.611, 22.543], [11.177, 9.451, 22.557], [10.841, 11.864, 22.0], [10.15, 14.464, 22.54], [9.73, 5.631, 22.571], [13.826, 8.458, 21.94], [13.19, 10.909, 22.57], [12.658, 13.456, 22.542], [12.171, 15.948, 22.472], [11.801, 7.002, 22.482], [4.234, 10.018, 22.572], [3.724, 12.508, 22.586], [14.625, 14.879, 22.006], [14.197, 5.991, 22.604], [4.246, 6.037, 24.502], [6.201, 7.577, 24.544], [5.654, 10.046, 24.537], [5.227, 12.5, 24.479], [4.577, 15.035, 24.402], [8.63, 6.537, 24.517], [8.237, 8.994, 24.454], [7.573, 11.532, 24.445], [7.206, 14.024, 24.537], [6.583, 5.049, 24.414], [10.588, 7.981, 24.408], [10.19, 10.501, 24.527], [9.667, 12.914, 24.393], [9.164, 15.497, 24.514], [13.132, 7.035, 24.51], [12.657, 9.454, 24.472], [12.082, 11.994, 24.457], [11.616, 14.486, 24.505], [11.175, 5.541, 24.52], [3.636, 8.534, 24.471], [14.604, 11.035, 24.544], [14.094, 13.507, 24.521], [13.638, 15.934, 24.451], [3.669, 4.601, 26.516], [5.653, 6.091, 26.516], [5.157, 8.575, 26.516], [4.661, 11.059, 26.516], [4.165, 13.543, 26.516], [8.133, 5.098, 26.516], [7.637, 7.582, 26.516], [7.141, 10.066, 26.516], [6.645, 12.55, 26.516], [6.149, 15.034, 26.516], [10.116, 6.588, 26.516], [9.62, 9.072, 26.516], [9.125, 11.556, 26.516], [8.629, 14.04, 26.516], [12.596, 5.594, 26.516], [12.1, 8.078, 26.516], [11.604, 10.562, 26.516], [11.108, 13.046, 26.516], [10.612, 15.53, 26.516], [14.58, 7.085, 26.516], [14.084, 9.569, 26.516], [13.588, 12.053, 26.516], [13.092, 14.537, 26.516], [4.661, 7.25, 28.572], [6.645, 8.741, 28.572], [6.149, 11.225, 28.572], [5.653, 13.709, 28.572], [5.157, 4.766, 28.572], [9.125, 7.747, 28.572], [8.629, 10.231, 28.572], [8.133, 12.715, 28.572], [7.637, 15.199, 28.572], [7.141, 6.257, 28.572], [11.108, 9.238, 28.572], [10.612, 11.722, 28.572], [10.116, 14.206, 28.572], [9.62, 5.263, 28.572], [13.588, 8.244, 28.572], [13.092, 10.728, 28.572], [12.596, 13.212, 28.572], [12.1, 15.696, 28.572], [11.604, 6.754, 28.572], [4.165, 9.734, 28.572], [3.669, 12.218, 28.572], [14.58, 14.702, 28.572], [14.084, 5.76, 28.572]]}, "structure_relaxed_by_DFT": {"cell_angstrom": [[11.406, 0.0, 0.0], [0.0, 11.426, 0.0], [0.0, 0.0, 34.072]], "elements": ["Sr", "Sr", "Sr", "Sr", "Sr", "Sr", "Sr", "Sr", "O", "O", "O", "O", "O", "O", "O", "O", "O", "O", "O", "O", "O", "O", "O", "O", "Sn", "Sn", "Sn", "Sn", "Sn", "Sn", "Sn", "Sn", "O", "O", "O", "O", "O", "O", "O", "O", "Sr", "Sr", "Sr", "Sr", "Sr", "Sr", "Sr", "Sr", "O", "O", "O", "O", "O", "O", "O", "O", "O", "O", "O", "O", "O", "O", "O", "O", "Sn", "Sn", "Sn", "Sn", "Sn", "Sn", "Sn", "Sn", "O", "O", "O", "O", "O", "O", "O", "O", "Sr", "Sr", "Sr", "Sr", "Sr", "Sr", "Sr", "Sr", "O", "O", "O", "O", "O", "O", "O", "O", "O", "O", "O", "O", "O", "O", "O", "O", "Sn", "Sn", "Sn", "Sn", "Sn", "Sn", "Sn", "Sn", "O", "O", "O", "O", "O", "O", "O", "O", "Sr", "Sr", "Sr", "Sr", "Sr", "Sr", "Sr", "Sr", "O", "O", "O", "O", "O", "O", "O", "O", "O", "O", "O", "O", "O", "O", "O", "O", "Sn", "Sn", "Sn", "Sn", "Sn", "Sn", "Sn", "Sn", "O", "O", "O", "O", "O", "O", "O", "O", "Cu", "Cu", "Cu", "Cu", "Cu", "Cu", "Cu", "Cu", "Cu", "Cu", "Cu", "Cu", "Cu", "Cu", "Cu", "Cu", "Cu", "Cu", "Cu", "Cu", "Cu", "Cu", "Cu", "Cu", "Cu", "Cu", "Cu", "Cu", "Cu", "Cu", "Cu", "Cu", "Cu", "Cu", "Cu", "Cu", "Cu", "Cu", "Cu", "Cu", "Cu", "Cu", "Cu", "Cu", "Cu", "Cu", "Cu", "Cu", "Cu", "Cu", "Cu", "Cu", "Cu", "Cu", "Cu", "Cu", "Cu", "Cu", "Cu", "Cu", "Cu", "Cu", "Cu", "Cu", "Cu", "Cu", "Cu", "Cu", "Cu", "Cu", "Cu", "Cu", "Cu", "Cu", "Cu", "Cu", "Cu", "Cu", "Cu", "Cu", "Cu", "Cu", "Cu", "Cu", "Cu", "Cu", "Cu", "Cu", "Cu", "Cu", "Cu", "Cu"], "positions_angstrom": [[2.938, 11.326, 19.74], [2.849, 5.624, 19.662], [8.561, 11.288, 19.7], [8.625, 5.537, 19.692], [11.365, 8.35, 19.667], [11.296, 2.82, 19.675], [5.627, 8.385, 19.743], [5.714, 2.752, 19.701], [3.034, 8.571, 19.96], [3.182, 3.032, 19.94], [8.893, 8.508, 19.935], [8.79, 2.948, 19.814], [5.392, 5.648, 19.935], [5.526, 0.085, 19.96], [11.126, 5.742, 19.805], [11.01, 0.225, 19.943], [1.585, 6.978, 17.999], [1.628, 1.246, 18.14], [7.293, 6.932, 18.112], [7.347, 1.197, 18.017], [1.225, 9.849, 18.143], [1.242, 4.092, 18.021], [6.929, 9.764, 18.139], [6.906, 4.07, 17.983], [2.819, 8.584, 17.891], [2.852, 2.862, 17.889], [8.544, 8.54, 17.88], [8.545, 2.846, 17.808], [-0.009, 11.454, 17.902], [-0.012, 5.7, 17.8], [5.73, 11.41, 17.888], [5.69, 5.689, 17.876], [4.086, 10.188, 17.708], [4.068, 4.48, 17.548], [9.781, 10.182, 17.657], [9.782, 4.463, 17.505], [4.445, 7.328, 17.683], [4.474, 1.605, 17.67], [10.147, 7.324, 17.525], [10.184, 1.625, 17.523], [2.875, 5.88, 15.799], [2.881, 0.132, 15.836], [8.546, 5.86, 15.788], [8.57, 0.132, 15.811], [5.667, 8.689, 15.83], [5.654, 3.014, 15.815], [11.393, 8.726, 15.808], [11.412, 2.997, 15.783], [2.529, 8.561, 15.845], [2.524, 2.735, 15.838], [8.172, 8.518, 15.84], [8.162, 2.758, 15.797], [0.366, 11.339, 15.85], [0.38, 5.636, 15.796], [6.025, 11.309, 15.846], [6.023, 5.706, 15.829], [4.458, 7.336, 14.08], [4.479, 1.616, 14.082], [10.165, 7.329, 14.091], [10.172, 1.611, 14.08], [4.076, 10.196, 14.075], [4.081, 4.474, 14.087], [9.793, 10.18, 14.095], [9.784, 4.47, 14.076], [-0.002, -0.002, 13.813], [-0.008, 5.711, 13.795], [5.698, -0.007, 13.807], [5.692, 5.716, 13.801], [2.853, 8.579, 13.801], [2.859, 2.848, 13.808], [8.554, 8.57, 13.809], [8.554, 2.849, 13.798], [1.226, 9.802, 13.534], [1.238, 4.089, 13.531], [6.933, 9.802, 13.534], [6.931, 4.097, 13.541], [1.616, 6.958, 13.542], [1.618, 1.232, 13.539], [7.318, 6.95, 13.532], [7.321, 1.223, 13.529], [2.82, 11.273, 11.784], [2.82, 5.56, 11.784], [8.524, 11.273, 11.784], [8.524, 5.56, 11.784], [0.031, 8.416, 11.784], [0.031, 2.703, 11.784], [5.734, 8.416, 11.784], [5.734, 2.703, 11.784], [3.236, 8.644, 11.784], [3.236, 2.931, 11.784], [8.939, 8.644, 11.784], [8.939, 2.931, 11.784], [5.319, 5.788, 11.784], [5.319, 0.074, 11.784], [11.022, 5.788, 11.784], [11.022, 0.074, 11.784], [1.616, 6.95, 10.038], [1.616, 1.237, 10.038], [7.319, 6.95, 10.038], [7.319, 1.237, 10.038], [1.234, 9.806, 10.038], [1.234, 4.093, 10.038], [6.938, 9.806, 10.038], [6.938, 4.093, 10.038], [2.856, 8.566, 9.778], [2.856, 2.852, 9.778], [8.559, 8.566, 9.778], [8.559, 2.852, 9.778], [11.401, 11.423, 9.778], [11.401, 5.71, 9.778], [5.698, 11.423, 9.778], [5.698, 5.71, 9.778], [4.09, 10.181, 9.465], [4.09, 4.468, 9.465], [9.793, 10.181, 9.465], [9.793, 4.468, 9.465], [4.463, 7.324, 9.466], [4.463, 1.611, 9.466], [10.166, 7.324, 9.466], [10.166, 1.611, 9.466], [2.893, 5.846, 7.699], [2.893, 0.133, 7.699], [8.596, 5.846, 7.699], [8.596, 0.133, 7.699], [5.661, 8.704, 7.7], [5.661, 2.99, 7.7], [11.364, 8.704, 7.7], [11.364, 2.99, 7.7], [2.49, 8.514, 7.757], [2.49, 2.801, 7.757], [8.194, 8.514, 7.757], [8.194, 2.801, 7.757], [0.36, 11.372, 7.757], [0.36, 5.659, 7.757], [6.064, 11.372, 7.757], [6.064, 5.659, 7.757], [4.404, 7.27, 5.961], [4.404, 1.556, 5.961], [10.107, 7.27, 5.961], [10.107, 1.556, 5.961], [4.151, 10.126, 5.962], [4.151, 4.413, 5.962], [9.854, 10.126, 5.962], [9.854, 4.413, 5.962], [0.051, 0.02, 5.772], [0.051, 5.733, 5.772], [5.754, 0.02, 5.772], [5.754, 5.733, 5.772], [2.801, 8.59, 5.772], [2.801, 2.876, 5.772], [8.504, 8.59, 5.772], [8.504, 2.876, 5.772], [1.2, 9.793, 5.502], [1.2, 4.08, 5.502], [6.904, 9.793, 5.502], [6.904, 4.08, 5.502], [1.652, 6.936, 5.5], [1.652, 1.223, 5.5], [7.355, 6.936, 5.5], [7.355, 1.223, 5.5], [4.764, 7.52, 22.555], [6.697, 9.092, 22.546], [6.1, 11.536, 21.984], [5.744, 14.02, 22.584], [5.277, 5.11, 22.034], [9.067, 8.166, 21.988], [8.72, 10.581, 22.571], [8.119, 13.012, 22.434], [7.73, 15.498, 22.471], [7.226, 6.584, 22.501], [11.208, 9.442, 22.513], [10.821, 11.863, 22.015], [10.164, 14.458, 22.508], [9.706, 5.606, 22.544], [13.791, 8.459, 21.976], [13.198, 10.933, 22.538], [12.646, 13.457, 22.504], [12.166, 15.936, 22.45], [11.773, 6.99, 22.458], [4.23, 10.009, 22.521], [3.729, 12.49, 22.543], [14.63, 14.885, 22.038], [14.183, 5.99, 22.564], [4.247, 6.046, 24.456], [6.205, 7.575, 24.5], [5.658, 10.053, 24.482], [5.227, 12.511, 24.444], [4.599, 15.038, 24.368], [8.632, 6.552, 24.476], [8.227, 9.014, 24.427], [7.587, 11.532, 24.418], [7.214, 14.027, 24.494], [6.601, 5.057, 24.398], [10.59, 8.0, 24.382], [10.195, 10.514, 24.464], [9.671, 12.93, 24.369], [9.173, 15.496, 24.477], [13.14, 7.048, 24.465], [12.664, 9.474, 24.438], [12.098, 12.002, 24.43], [11.628, 14.497, 24.475], [11.172, 5.556, 24.476], [3.651, 8.54, 24.438], [14.621, 11.036, 24.504], [14.101, 13.517, 24.467], [13.642, 15.949, 24.422], [3.679, 4.609, 26.463], [5.662, 6.1, 26.463], [5.166, 8.584, 26.463], [4.67, 11.068, 26.463], [4.175, 13.552, 26.463], [8.142, 5.106, 26.463], [7.646, 7.59, 26.463], [7.15, 10.074, 26.463], [6.654, 12.558, 26.463], [6.158, 15.042, 26.463], [10.126, 6.596, 26.463], [9.63, 9.08, 26.463], [9.134, 11.564, 26.463], [8.638, 14.048, 26.463], [12.605, 5.603, 26.463], [12.11, 8.087, 26.463], [11.614, 10.571, 26.463], [11.118, 13.055, 26.463], [10.622, 15.539, 26.463], [14.589, 7.093, 26.463], [14.093, 9.577, 26.463], [13.597, 12.061, 26.463], [13.101, 14.545, 26.463], [4.67, 7.259, 28.519], [6.654, 8.749, 28.519], [6.158, 11.233, 28.519], [5.662, 13.717, 28.519], [5.166, 4.775, 28.519], [9.134, 7.756, 28.519], [8.638, 10.24, 28.519], [8.142, 12.724, 28.519], [7.646, 15.208, 28.519], [7.15, 6.265, 28.519], [11.118, 9.246, 28.519], [10.622, 11.73, 28.519], [10.126, 14.214, 28.519], [9.63, 5.272, 28.519], [13.597, 8.252, 28.519], [13.101, 10.736, 28.519], [12.605, 13.22, 28.519], [12.11, 15.704, 28.519], [11.614, 6.762, 28.519], [4.175, 9.743, 28.519], [3.679, 12.227, 28.519], [14.589, 14.711, 28.519], [14.093, 5.768, 28.519]]}, "run_times": ["search of a film's placings with PET-MAD (252 atoms): 192 s on 16 vCPUs (Intel Xeon).", "r²SCAN+rVV10 relaxation of a slab, 5 runs (92 to 252 atoms): 59 to 1,026 s each on 16 vCPUs (AMD EPYC).", "r²SCAN+rVV10 levels of a slab (252 atoms): 370 s on 16 vCPUs (AMD EPYC)."]}